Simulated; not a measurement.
{"formula": "Mg2Cu3Al", "space_group": "P6_3/mmc", "property": "relaxed structure and formation energy", "method": {"name": "r²SCAN", "program": "dft", "known_error": "On alloys and other crystals with few anions or none in our tests, it missed measured formation enthalpies by 0.05 eV per atom and volumes by 1.5% on average. Its competing phases and elements may have used any of our builds. Put on one zero, their energies agreed within 0.13 meV per atom in nine of ten, but about one magnetic run in fifty ended in another state."}, "notes": ["A learned potential took the relaxation's first steps, and DFT finished it. No distortion of lower symmetry was looked for, except any that an order of spins or orbitals brings, so the crystal may be unstable against one.", "The hull is built from a list of measured and predicted phases of these elements, in the same method. Most of those were relaxed by a learned potential and then loosely by DFT, which in a few left the potential's cell as it was.", "In our tests the cohesive energies of 22 transition metals missed by 0.4 eV per atom on average, and a compound carries its elements' errors in proportion.", "The states at the Fermi level are averaged over about 0.1 eV.", "The formation energy is relative to hcp Mg, fcc Cu and fcc Al.", "Our list of phases has no other structure of this formula, so none was compared."], "values": {"formation_energy_eV_per_atom": -0.232, "energy_above_hull_meV_per_atom": 0, "cohesive_energy_eV_per_atom": 3.35, "band_gap_eV": 0.0, "states_at_fermi_level_per_eV_per_atom": 0.27, "unenhanced_sommerfeld_coefficient_mJ_per_K2_per_mol_of_atoms": 0.63, "density_g_per_cm3": 5.05, "volume_Å3_per_atom": 14.59, "magnetic_order": "none", "dimensions_of_bonding": 3, "is_polar": false, "nearest_neighbours_Å": {"Cu–Cu": 2.46, "Cu–Al": 2.48, "Mg–Cu": 2.86}, "neighbours": {"Mg": "9 Cu (3 at 2.86 and 6 at 2.93 Å), 4 Mg (1 at 2.96 and 3 at 3.08 Å) and 3 Al at 2.96 Å", "Cu": "4 Cu (2 at 2.46 and 2 at 2.59 Å), 2 Al at 2.48 Å and 6 Mg (2 at 2.86 and 4 at 2.93 Å) [icosahedron]", "Al": "6 Cu at 2.48 Å and 6 Mg at 2.96 Å [icosahedron]"}, "shortest_distances_of_other_pairs_Å": {"Al–Al": 3.96}, "lowest_mixture_of_other_formulas": [{"formula": "Mg3Cu4Al2", "space_group": "C2/m", "share_of_atoms": 0.75, "formation_energy_eV_per_atom": -0.23, "structure_is_from": "the Materials Project"}, {"formula": "MgCu2", "space_group": "Fd-3m", "share_of_atoms": 0.25, "formation_energy_eV_per_atom": -0.126, "structure_is_from": "the Materials Project"}], "energy_above_that_mixture_meV_per_atom": -28}, "structure": {"cell": {"a": 5.056, "c": 7.912}, "sites": [["Mg", "4f", "1/3", "2/3", 0.0629], ["Cu", "6h", 0.8291, 0.6582, 0.25], ["Al", "2a", 0, 0, 0]], "relaxed_in": "r²SCAN", "before_relaxation": {"source": "a calculated one from the Alexandria database", "space_group": "P6_3/mmc", "cell": {"a": 5.067, "c": 8.114}, "sites": [["Mg", "4f", "1/3", "2/3", 0.063], ["Cu", "6h", 0.8302, 0.6604, 0.25], ["Al", "2a", 0, 0, 0]]}}, "notes_on_the_results": {"notes": ["The relaxed crystal is itself among the listed phases, one from Alexandria.", "No lower state came from starting with parallel spins."]}, "run_times": {"relaxation_and_ground_state": ["The learned potential PET-MAD, first guess at the structure, which DFT may not use (12 atoms): 13 s on 4 vCPUs (AMD EPYC).", "r²SCAN single point, 5 runs (12 atoms): from 7 s (245 k-points, light settings) to 13 s (700 k-points) on 4 vCPUs (AMD EPYC), summing to 52 s.", "r²SCAN relaxation, 2 runs (12 atoms): 6 s (700 k-points, 4 steps) and 10 s (320 k-points, 5 steps) on 16 vCPUs (AMD EPYC).", "r²SCAN single point with band energies (12 atoms, 320 k-points, bands at 129 k-points): 10 s on 16 vCPUs (AMD EPYC).", "Together these used 11 vCPU-minutes."]}}